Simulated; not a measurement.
{"formula": "Ti2MoNi9", "space_group": "P4/mmm", "property": "electric field gradients and quadrupole couplings", "method": {"name": "r²SCAN", "program": "our DFT code", "known_error": "In our tests on 74 crystals, none a known magnet or with a U, 83 quadrupole couplings lay typically 10% from the measured ones, but small ones can be far off, and in four salts with nearly degenerate d orbitals Fe's Mössbauer splittings were mostly 1.6 to 3 times too large."}, "notes": ["The gradients are for atoms at rest. Vzz is the tensor's principal value of largest size. A coupling is the size of eQVzz/h, for the isotope's tabulated quadrupole moment Q (Stone, IAEA, INDC(NDS)-0833, 2021). A site's number counts its element's sites in the structure's order.", "The gradient at Ni1, Ni2, Ni3 and Ni4 is less sure than the known error says. In our repeats of gradients over 0.3 × 10²¹ V/m² that passed our other checks, our DFT code's and VASP's sizes differed by over a quarter at 17 of 48 sites of Ni and 12 of 44 of Ir, against 4% of all others.", "The gradients are those of the magnetic state, whose order, uneven filling of the orbitals or slight distortion can give a site a gradient or an asymmetry that the structure's symmetry forbids. Where it makes a site's atoms differ, the largest is given. An NQR line leaves out the hyperfine field of that order, which would split it.", "The remaining notes are on the crystal's structure and ground state.", "r²SCAN can give a metal moments that are too large, or that the real one lacks, and can choose the wrong order."], "caution": "Some of these results are doubtful; see the notes after them.", "structure": {"cell": {"a": 3.583, "c": 10.775}, "sites": [["Ti", "2g", 0, 0, 0.335], ["Mo", "1a", 0, 0, 0], ["Ni", "1c", 0.5, 0.5, 0], ["Ni", "2e", 0, 0.5, 0.5], ["Ni", "2h", 0.5, 0.5, 0.3344], ["Ni", "4i", 0, 0.5, 0.1687]], "relaxed_in": "r²SCAN", "starting_structure": "a calculated one from the Alexandria database"}, "values": {"sites": {"Ti": {"Vzz_1e21_V_per_m2": -0.2, "asymmetry": 0.0, "Vzz_axis": "along c", "isotope": "49Ti", "quadrupole_coupling_size_MHz": 1.22, "highest_NQR_line_MHz": 0.261}, "Mo": {"Vzz_1e21_V_per_m2": 2.18, "asymmetry": 0.0, "isotope": "95Mo", "quadrupole_coupling_size_MHz": 1.16, "highest_NQR_line_MHz": 0.348}, "Ni1": {"Vzz_1e21_V_per_m2": 0.47, "asymmetry": 0.0, "isotope": "61Ni", "quadrupole_coupling_size_MHz": 1.83, "highest_NQR_line_MHz": 0.916}, "Ni2": {"Vzz_1e21_V_per_m2": -3.23, "asymmetry": 0.08, "isotope": "61Ni", "quadrupole_coupling_size_MHz": 12.6, "highest_NQR_line_MHz": 6.33}, "Ni3": {"Vzz_1e21_V_per_m2": -3.44, "asymmetry": 0.0, "isotope": "61Ni", "quadrupole_coupling_size_MHz": 13.5, "highest_NQR_line_MHz": 6.73}, "Ni4": {"Vzz_1e21_V_per_m2": -1.8, "asymmetry": 0.33, "isotope": "61Ni", "quadrupole_coupling_size_MHz": 7.03, "highest_NQR_line_MHz": 3.58}}}, "ground_state": {"method": "r²SCAN", "program": "our DFT code", "energy_above_hull_meV_per_atom": 91, "magnetic_order": "ferromagnetic", "kind_of_order_is_decided_in_this_method": false}, "notes_on_the_results": {"notes": ["At Mo, Ni1, Ni2, Ni3 and Ni4, a coarser mesh of k-points may change the gradient by up to a quarter, or by 0.04 × 10²¹ V/m² where it is small.", "The remaining notes are on the crystal's structure and ground state.", "The magnetic order is undecided, since the lowest states are too close to rank with confidence."]}, "run_times": {"this_property": ["Our DFT code, r²SCAN single point with electric field gradients, 2 runs (12 atoms, spin-polarised): 53 s (600 k-points) and 1.7 min (1,296 k-points) on 16 vCPUs (Intel Xeon)."]}}